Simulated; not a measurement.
{"material": "amorphous Sc₀.₆Y₀.₄O₁.₅ on monolayer MoS₂", "family": "amorphous insulators on monolayer channels", "design": {"channel": "MoS2", "host": "Sc", "guest": "Y", "share": 0.4, "nitrogen": 0}, "what": "one cell of amorphous Sc₀.₆Y₀.₄O₁.₅", "formula": "Sc24Y16O60", "method": "Quenched from the melt with the learned potential PET-MAD, which also gave the vibrations, and relaxed with its cell in r²SCAN (our DFT code). The gap with vibrations is from one snapshot, so its difference from the gap at rest is noisy. A gap is at Γ. It passes over one filled level for every 20 anions, and up to as many empty ones that are spread over fewer than ten atoms. The optical permittivity is from r²SCAN in VASP.", "check_against_measurements": {"summary": "This method failed its check, against 20 barriers for holes by photoemission on MoS₂ and WS₂ of one or more layers. A change of insulator was 1.31 eV off (root mean square), where 0.5 was allowed and predicting no change gives 1.28. The values were 1.0 eV off, and the worst, one each of TiO₂ and ZnO, 2.5 eV. Three changes of channel on silica were 0.95 eV off, against 0.57. Six conduction edges by internal photoemission were from 0.4 eV too low to 1.4 eV too high. These figures are from before hydrogen was tethered to the anions in the melt. The channel's gap, which the barrier for electrons subtracts, is unchecked, as are the density, the permittivity and the bonds.", "properties": {}}, "caveats": ["By our own rule, a cell is partly crystallised if its cations' strongest Bragg peak is over half a perfect crystal's. Glassy ones have 0.15 to 0.4 of it, and some lie between.", "The hybrid's gaps of these glasses can miss those of real films by about 2 eV either way. Silica's is 9.9 eV against a measured 8.9 (Afanas'ev and Stesmans, 2000)."], "quench_ps": 14.1, "partly_crystallised": false, "density_g_cm3": 4.314, "optical_permittivity_zz": 4.051, "gap_ev": {"r2scan": 4.233, "hse06": 5.347, "dielectric_dependent_pbe0": 6.07, "dielectric_dependent_pbe0_with_vibrations": 5.964}, "cations": {"Sc": {"anions_around": 5.625, "median_bond_angstrom": 2.104}, "Y": {"anions_around": 6.562, "median_bond_angstrom": 2.299}}, "largest_force_left_ev_angstrom": 0.06, "structure_from_learned_potential": {"lattice_angstrom": [[11.028, 0.0, 0.0], [0.0, 11.028, 0.0], [0.0, 0.0, 11.028]], "sites_fractional": [["Sc", 0.8529, 0.6289, 0.7733], ["O", 0.8351, 0.0799, 0.8325], ["O", 0.5027, 0.7248, 0.5128], ["Y", 0.5879, 0.9468, 0.1359], ["Sc", 0.2405, 0.2319, 0.8197], ["Sc", 0.2929, 0.5006, 0.73], ["Y", 0.0657, 0.5207, 0.9883], ["Sc", 0.9107, 0.2044, 0.4528], ["O", 0.1462, 0.9033, 0.8944], ["O", 0.9107, 0.457, 0.8487], ["O", 0.718, 0.5774, 0.3486], ["Sc", 0.6352, 0.7492, 0.3514], ["O", 0.6252, 0.3132, 0.1273], ["Y", 0.3851, 0.5771, 0.4494], ["O", 0.5404, 0.8482, 0.7556], ["Y", 0.579, 0.5073, 0.2005], ["Sc", 0.2926, 0.996, 0.0399], ["O", 0.1862, 0.1218, 0.1178], ["Sc", 0.3618, 0.5107, 0.9839], ["Y", 0.5691, 0.4643, 0.7418], ["O", 0.4235, 0.8495, 0.0421], ["O", 0.9788, 0.1422, 0.2437], ["Y", 0.6938, 0.4277, 0.4766], ["O", 0.6936, 0.6074, 0.8812], ["Y", 0.8068, 0.7379, 0.0466], ["Sc", 0.3518, 0.7239, 0.1681], ["O", 0.4542, 0.1002, 0.1114], ["O", 0.5796, 0.1823, 0.3637], ["Y", 0.7599, 0.4159, 0.9771], ["Sc", 0.0378, 0.2381, 0.0917], ["Sc", 0.1641, 0.1268, 0.308], ["O", 0.9645, 0.6945, 0.9115], ["Y", 0.1641, 0.0564, 0.5902], ["O", 0.9908, 0.6365, 0.403], ["Sc", 0.0993, 0.7548, 0.2957], ["Sc", 0.2447, 0.4135, 0.2324], ["O", 0.8703, 0.2816, 0.6252], ["Sc", 0.9931, 1.0, 0.8234], ["O", 0.7407, 0.8225, 0.2162], ["O", 0.575, 0.0904, 0.818], ["Sc", 0.7013, 0.9489, 0.8043], ["O", 0.7041, 0.5665, 0.6307], ["O", 0.7403, 0.0662, 0.1413], ["O", 0.5121, 0.4189, 0.3732], ["O", 0.7154, 0.0402, 0.6256], ["Y", 0.0892, 0.5219, 0.5346], ["Sc", 0.7184, 0.1927, 0.7145], ["O", 0.8686, 0.3009, 0.0854], ["O", 0.31, 0.249, 0.3234], ["O", 0.4896, 0.6147, 0.0517], ["O", 0.2315, 0.0014, 0.4092], ["O", 0.667, 0.8544, 0.967], ["Y", 0.1606, 0.7649, 0.7366], ["O", 0.8386, 0.3484, 0.361], ["O", 0.9351, 0.9075, 0.0633], ["Sc", 0.635, 0.7464, 0.631], ["Sc", 0.4708, 0.24, 0.2324], ["O", 0.4399, 0.5965, 0.8166], ["O", 0.7224, 0.829, 0.4893], ["O", 0.1033, 0.3194, 0.9304], ["O", 0.1405, 0.3929, 0.6896], ["O", 0.2397, 0.626, 0.6083], ["O", 0.3154, 0.172, 0.6609], ["O", 0.2015, 0.8455, 0.1473], ["O", 0.2903, 0.9015, 0.652], ["O", 0.7686, 0.5521, 0.1182], ["Sc", 0.072, 0.806, 0.0275], ["O", 0.2723, 0.7366, 0.3528], ["Sc", 0.879, 0.9742, 0.2336], ["Sc", 0.6429, 0.0259, 0.4575], ["O", 0.2493, 0.5742, 0.118], ["Sc", 0.7656, 0.2198, 0.2176], ["O", 0.4779, 0.0404, 0.5486], ["Sc", 0.4282, 0.0126, 0.7237], ["O", 0.7928, 0.8002, 0.7244], ["O", 0.0049, 0.6647, 0.1488], ["O", 0.9891, 0.8822, 0.3584], ["Y", 0.4371, 0.2527, 0.5131], ["O", 0.3736, 0.3614, 0.859], ["O", 0.6093, 0.3015, 0.6085], ["Y", 0.9139, 0.8073, 0.5332], ["O", 0.4846, 0.6609, 0.2799], ["O", 0.0812, 0.1441, 0.7631], ["O", 0.803, 0.0793, 0.381], ["O", 0.2071, 0.5926, 0.8738], ["Y", 0.9031, 0.5222, 0.262], ["O", 0.0739, 0.3996, 0.1732], ["O", 0.0301, 0.916, 0.662], ["Sc", 0.5327, 0.7323, 0.9127], ["O", 0.0843, 0.1916, 0.4677], ["O", 0.9938, 0.6586, 0.6526], ["Sc", 0.9947, 0.3153, 0.7619], ["O", 0.3965, 0.3813, 0.1202], ["O", 0.2182, 0.4838, 0.3911], ["O", 0.415, 0.4443, 0.6063], ["Y", 0.5014, 0.2184, 0.9512], ["O", 0.5371, 0.9131, 0.3314], ["O", 0.3387, 0.0958, 0.8903], ["Y", 0.3779, 0.8817, 0.4572], ["O", 0.6465, 0.3212, 0.853]]}, "structure_after_r2scan": {"lattice_angstrom": [[11.144, -0.076, 0.036], [-0.076, 10.773, -0.006], [0.036, -0.006, 11.1]], "sites_fractional": [["Sc", 0.8525, 0.6274, 0.7726], ["O", 0.8359, 0.0914, 0.8323], ["O", 0.5073, 0.7267, 0.5139], ["Y", 0.5917, 0.9492, 0.138], ["Sc", 0.2342, 0.2278, 0.8221], ["Sc", 0.2918, 0.4991, 0.729], ["Y", 0.0631, 0.516, 0.9855], ["Sc", 0.9118, 0.2021, 0.4587], ["O", 0.1312, 0.9014, 0.883], ["O", 0.9073, 0.4517, 0.8518], ["O", 0.7173, 0.5767, 0.3445], ["Sc", 0.6362, 0.7504, 0.3528], ["O", 0.626, 0.3137, 0.1288], ["Y", 0.3847, 0.5772, 0.4493], ["O", 0.543, 0.8506, 0.7556], ["Y", 0.5779, 0.5116, 0.1974], ["Sc", 0.2988, 0.0018, 0.0494], ["O", 0.189, 0.1293, 0.1223], ["Sc", 0.3595, 0.5131, 0.9824], ["Y", 0.5691, 0.4707, 0.7423], ["O", 0.4265, 0.8529, 0.0438], ["O", 0.9819, 0.1382, 0.2479], ["Y", 0.6917, 0.4284, 0.4744], ["O", 0.6906, 0.6073, 0.8779], ["Y", 0.8059, 0.7408, 0.0426], ["Sc", 0.3533, 0.7261, 0.1684], ["O", 0.454, 0.101, 0.1147], ["O", 0.5951, 0.19, 0.3598], ["Y", 0.759, 0.4122, 0.9813], ["Sc", 0.0333, 0.2343, 0.0968], ["Sc", 0.1646, 0.1286, 0.3108], ["O", 0.9622, 0.6932, 0.9095], ["Y", 0.1666, 0.0553, 0.589], ["O", 0.9954, 0.6246, 0.3973], ["Sc", 0.1021, 0.7453, 0.2906], ["Sc", 0.2491, 0.4115, 0.2299], ["O", 0.8697, 0.2832, 0.6257], ["Sc", 0.9842, 0.9907, 0.8093], ["O", 0.7396, 0.8229, 0.215], ["O", 0.5727, 0.0942, 0.8202], ["Sc", 0.6994, 0.9551, 0.8072], ["O", 0.7061, 0.5709, 0.6286], ["O", 0.7458, 0.07, 0.143], ["O", 0.5085, 0.4189, 0.3711], ["O", 0.7124, 0.0428, 0.6284], ["Y", 0.0897, 0.5071, 0.5305], ["Sc", 0.715, 0.1997, 0.7163], ["O", 0.8719, 0.3247, 0.1112], ["O", 0.3157, 0.2465, 0.3259], ["O", 0.489, 0.6167, 0.051], ["O", 0.2343, 0.0018, 0.4097], ["O", 0.6668, 0.859, 0.9682], ["Y", 0.1552, 0.7599, 0.7318], ["O", 0.8411, 0.3474, 0.3696], ["O", 0.9346, 0.9085, 0.0647], ["Sc", 0.6398, 0.7528, 0.6301], ["Sc", 0.474, 0.2436, 0.2361], ["O", 0.4362, 0.5992, 0.8182], ["O", 0.7276, 0.8314, 0.4882], ["O", 0.0928, 0.3091, 0.9313], ["O", 0.1401, 0.387, 0.6948], ["O", 0.2366, 0.6211, 0.6044], ["O", 0.3158, 0.1726, 0.6644], ["O", 0.2029, 0.8466, 0.1425], ["O", 0.2918, 0.8999, 0.6513], ["O", 0.7634, 0.5567, 0.1153], ["Sc", 0.0708, 0.8087, 0.0252], ["O", 0.2746, 0.7377, 0.3495], ["Sc", 0.8808, 0.9718, 0.2348], ["Sc", 0.6452, 0.0285, 0.4598], ["O", 0.2516, 0.5743, 0.1186], ["Sc", 0.7585, 0.2217, 0.2307], ["O", 0.479, 0.0454, 0.5487], ["Sc", 0.4275, 0.0143, 0.7245], ["O", 0.7972, 0.807, 0.7289], ["O", 0.0069, 0.6591, 0.1428], ["O", 0.9919, 0.8744, 0.3522], ["Y", 0.4352, 0.2552, 0.5152], ["O", 0.3658, 0.3607, 0.8608], ["O", 0.6071, 0.3045, 0.6096], ["Y", 0.9173, 0.7945, 0.5227], ["O", 0.485, 0.665, 0.2803], ["O", 0.0792, 0.1371, 0.7577], ["O", 0.8052, 0.0761, 0.3828], ["O", 0.2042, 0.5918, 0.8728], ["Y", 0.9012, 0.5108, 0.2518], ["O", 0.0831, 0.3954, 0.1735], ["O", 0.0306, 0.9096, 0.6484], ["Sc", 0.5321, 0.7357, 0.9131], ["O", 0.0856, 0.1959, 0.4693], ["O", 0.9904, 0.6468, 0.6479], ["Sc", 0.991, 0.3075, 0.7642], ["O", 0.4009, 0.3793, 0.1167], ["O", 0.222, 0.4784, 0.3905], ["O", 0.4154, 0.4456, 0.6072], ["Y", 0.4943, 0.2236, 0.9535], ["O", 0.541, 0.9184, 0.3339], ["O", 0.3372, 0.0933, 0.8928], ["Y", 0.3802, 0.8834, 0.4578], ["O", 0.6406, 0.3262, 0.8548]]}, "run_times": ["r²SCAN and HSE06 on the channel in our DFT code, 2 runs (3 to 12 atoms): 8 to 30 s each on 16 vCPUs (AMD EPYC, Intel Xeon).", "melt, quench and vibrations of the glass with PET-MAD, 6 runs (100 atoms): 2,386 to 2,491 s each on 4 vCPUs (AMD EPYC).", "r²SCAN relaxation of the glass in our DFT code, 6 runs (100 atoms): 140 to 402 s each on 16 vCPUs (AMD EPYC, Intel Xeon).", "levels of the glass in our DFT code, once with HSE06 and twice with dielectric-dependent PBE0, 6 runs (100 atoms): 221 to 456 s each on 16 vCPUs (AMD EPYC, Intel Xeon).", "melt and quench of the film with PET-MAD, 16 runs (127 atoms): 1,159 to 7,554 s each on 4 vCPUs (AMD EPYC, Intel Xeon).", "relaxation of the sheet on the film with PET-MAD and D3, 16 runs (163 atoms): 347 to 991 s each on 4 vCPUs (AMD EPYC, Intel Xeon).", "r²SCAN+rVV10 relaxation of the stack in our DFT code, 16 runs (163 atoms): 68 to 150 s each on 16 vCPUs (AMD EPYC, Intel Xeon)."]}